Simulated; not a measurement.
{"formula": "MgCrTiS4", "space_group": "Imma", "property": "lattice thermal conductivity", "of": {"temperature_K": 300}, "method": {"name": "harmonic phonons by finite displacements in r²SCAN", "program": "Our DFT code for the forces and phonopy 4.13 for the interpolation, with our own scripts for the force constants and sums", "known_error": "In our tests of r²SCAN, 11 of 136 crystals with a measured structure had an imaginary mode, and in 7 crystals whose lowest mode was at 20i to 73i cm⁻¹, VASP's lay within 9 cm⁻¹ of it."}, "notes": ["The electrons are smeared by 0.15 eV, which weakens any anomaly that comes from the Fermi surface.", "The k-points can move a metal's low modes far: in our tests a denser mesh raised one by half in one metal, and made a large imaginary one real in another.", "Wavevectors q are in the reciprocal axes of the conventional cell.", "The remaining notes are on the crystal's structure and ground state.", "Without a U, r²SCAN can turn an insulating sulfide or selenide with moments into a metal, as r²SCAN did GaV₄S₈ in our tests, though most such metals had no gap in HSE06 either.", "r²SCAN can give a metal moments that are too large, or that the real one lacks, and can choose the wrong order."], "caution": "Some of these results are doubtful; see the notes after them.", "values": {"conductivity_W_per_m_K": null}, "structure": {"cell": {"a": 7.221, "b": 7.317, "c": 10.313}, "sites": [["Mg", "4e", 0, 0.25, 0.6261], ["Cr", "4a", 0, 0, 0], ["Ti", "4c", 0.25, 0.25, 0.25], ["S", "8h", 0, 0.0175, 0.2363], ["S", "8i", 0.2245, 0.25, 0.0089]], "relaxed_in": "r²SCAN", "starting_structure": "a calculated one from the Materials Project"}, "ground_state": {"method": "r²SCAN", "program": "our DFT code", "energy_above_hull_meV_per_atom": 48, "magnetic_order": "ferromagnetic"}, "notes_on_the_results": {"notes": ["No conductivity was calculated, since the Boltzmann equation needs every phonon to be real.", "The imaginary modes weren't calculated again with more k-points, although too few can make one where the bands are steep.", "There are imaginary modes at 2 of the 5 wavevectors that were calculated. The lowest calculated mode is 216i cm⁻¹ at the zone-boundary point q = (0, 0, 1). It has 81% of its kinetic energy on S. S moves furthest. So in r²SCAN the crystal would distort at 0 K, but that functional can invent such a mode in a magnetic metal. In our test it gave a stable ferromagnet (hcp Co) a mode of about 250i cm⁻¹ in two codes, where PBEsol has a real one at 266 cm⁻¹."]}, "run_times": {"this_property": ["Our DFT code, r²SCAN single point, 65 runs (spin-polarised): from 14 s (14 atoms, 6×6×6 k-mesh) to 4.5 min (28 atoms, 108 k-points) on 16 vCPUs, summing to 2.5 h.", "phonopy, phonon spectrum and thermal properties from given force constants (14 atoms): 2 s on 4 vCPUs (AMD EPYC).", "phonopy, phonon density of states from given force constants (14 atoms): 2 s on 4 vCPUs (AMD EPYC).", "Together these used 40 vCPU-hours."]}}